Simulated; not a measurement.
{"formula": "Bi2SbTe3", "space_group": "P-3m1", "property": "relaxed structure and formation energy", "method": {"name": "r²SCAN+rVV10", "program": "dft", "known_error": "On layered crystals in our tests, it missed measured formation enthalpies by 0.08 eV per atom and volumes by 1.9% on average. Its competing phases and elements may have used any of our builds. Put on one zero, their energies agreed within 0.13 meV per atom in nine of ten, but about one magnetic run in fifty ended in another state."}, "notes": ["The values with spin–orbit coupling rest on a further run, with no atom moved. All the others leave it out. In our tests on four compounds of Pb, formation energies lay 0.12 eV per atom below measured enthalpies on average without the coupling, and 0.03 below with it.", "The hull is built from a list of measured and predicted phases of these elements, in the same method. Most of those were relaxed by a learned potential and then loosely by DFT, which in a few left the potential's cell as it was.", "Without spin–orbit coupling, which lowers free atoms of Tl, Pb, Bi and Po, the cohesive energy is too high.", "A label such as Bi1 counts that element's sites, in the structure's order.", "The formation energy is relative to rhombohedral Bi, rhombohedral Sb and trigonal Te."], "caution": "Some of these results are doubtful; see the notes after them.", "structure": {"cell": {"a": 4.38, "c": 24.576}, "sites": [["Bi", "2c", 0, 0, 0.1297], ["Bi", "2d", "1/3", "2/3", 0.4659], ["Sb", "2d", "1/3", "2/3", 0.7086], ["Te", "2c", 0, 0, 0.359], ["Te", "2d", "1/3", "2/3", 0.2132], ["Te", "2d", "1/3", "2/3", 0.9404]], "relaxed_in": "r²SCAN+rVV10", "before_relaxation": {"source": "a calculated one from the Open Quantum Materials Database", "space_group": "P-3m1", "cell": {"a": 4.447, "c": 24.358}, "sites": [["Bi", "2c", 0, 0, 0.1278], ["Bi", "2d", "1/3", "2/3", 0.4649], ["Sb", "2d", "1/3", "2/3", 0.7075], ["Te", "2c", 0, 0, 0.3611], ["Te", "2d", "1/3", "2/3", 0.2131], ["Te", "2d", "1/3", "2/3", 0.9438]]}}, "values": {"formation_energy_eV_per_atom": -0.167, "energy_above_hull_meV_per_atom": 56, "cohesive_energy_eV_per_atom": 2.73, "band_gap_eV": 0.0, "states_at_fermi_level_per_eV_per_atom": 0.019, "unenhanced_sommerfeld_coefficient_mJ_per_K2_per_mol_of_atoms": 0.04, "density_g_per_cm3": 7.5, "volume_Å3_per_atom": 34.03, "magnetic_order": "none", "formation_energy_with_spin_orbit_eV_per_atom": -0.135, "band_gap_with_spin_orbit_eV": 0.0, "states_at_fermi_level_with_spin_orbit_per_eV_per_atom": 0.07, "dimensions_of_bonding": 2, "is_polar": false, "nearest_neighbours_Å": {"Sb–Te": 3.02, "Bi–Bi": 3.03, "Bi–Te": 3.06}, "neighbours": {"Bi1": "6 Te (3 at 3.06 and 3 at 3.26 Å) [BiTe₆ octahedron, angles 85 to 92°]", "Bi2": "3 Bi at 3.03 Å and 3 Te at 3.65 Å", "Sb": "6 Te (3 at 3.02 and 3 at 3.18 Å) [SbTe₆ octahedron]", "Te1": "3 Sb at 3.02 Å and 3 Bi at 3.65 Å", "Te2": "3 Sb at 3.18 Å and 3 Bi at 3.26 Å", "Te3": "3 Bi at 3.06 Å"}, "lowest_mixture_of_other_formulas": [{"formula": "Bi2Te3", "space_group": "R-3m", "share_of_atoms": 0.833, "formation_energy_eV_per_atom": -0.268, "structure_is_from": "the Materials Project"}, {"formula": "Sb", "share_of_atoms": 0.167}], "energy_above_that_mixture_meV_per_atom": 56}, "notes_on_the_results": {"notes": ["DFT reaches this structure both by itself and after a learned potential has taken the relaxation's first steps. No distortion of lower symmetry was looked for, except any that an order of spins or orbitals brings, so the crystal may be unstable against one.", "The states at the Fermi level are averaged over about 0.1 eV. The mesh of k-points doesn't resolve so few, so they and the Sommerfeld coefficient are only rough.", "Through its 6 Te, Bi1 shares edges with 6 Bi and 3 Sb, and corners with 3 Sb. Through its 3 Te, Bi2 shares edges with 3 Sb, and corners with 6 Bi (Bi–Te–Bi 74°) and 3 Sb. Through its 6 Te, Sb shares edges with 6 Bi and 6 Sb, and corners with 6 Bi.", "The strongest bonds, judged by their lengths, form layers, and the shortest contact between those is Bi–Te at 3.65 Å.", "Another structure of this formula, one from OQMD in space group P-3m1 too but with its atoms arranged differently, lies 49 meV per atom below the crystal. That structure has a formation energy of −0.216 eV per atom and 33.9 Å³ per atom, and is listed with 12 atoms in its primitive cell. On its own mesh of k-points, that structure's gap is 0.2 eV in r²SCAN+rVV10 (a full calculation, which looks between those k-points, may find it up to 1 eV narrower, or closed).", "No moments survive from a start with parallel spins.", "Any gap is under 0.05 eV, as the valence and conduction bands touch or nearly do.", "With spin–orbit coupling it has no gap, as the valence and conduction bands overlap by at least 0.03 eV. Without it there is none, as they touch.", "Its bands, in r²SCAN+rVV10, touch or overlap only slightly, and that functional can close a real gap."]}, "run_times": {"relaxation_and_ground_state": ["The learned potential PET-MAD, first guess at the structure, which DFT may not use (12 atoms): 12 s on 4 vCPUs (AMD EPYC).", "r²SCAN+rVV10 single point, 4 runs (12 atoms): from 8 s (36 k-points, light settings) to 18 s (25 k-points, spin-polarised) on 4 vCPUs, summing to 52 s.", "r²SCAN+rVV10 relaxation, 3 runs (12 atoms): from 6 s (144 k-points, 2 steps) to 17 s (98 k-points, 9 steps) on 16 vCPUs (AMD EPYC), summing to 34 s.", "r²SCAN+rVV10 relaxation, 2 runs (12 atoms, 5 steps): 15 s (27 k-points) and 19 s (25 k-points) on 4 vCPUs.", "r²SCAN+rVV10 single point with band energies, 4 runs (12 atoms, 98 k-points): from 9 s (bands at 15 k-points) to 36 s (bands at 232 k-points) on 16 vCPUs (AMD EPYC), summing to 65 s.", "r²SCAN+rVV10 single point with band energies (12 atoms, 98 k-points, bands at 3 k-points): 15 s on 4 vCPUs (AMD EPYC).", "r²SCAN+rVV10 single point with density of states (12 atoms, 98 k-points, 784-point k-mesh for the density of states): 21 s on 16 vCPUs (AMD EPYC).", "r²SCAN+rVV10+SOC single point with density of states (12 atoms, 98 k-points, 784-point k-mesh for the density of states): 4.5 min on 16 vCPUs (AMD EPYC).", "r²SCAN+rVV10+SOC single point with band energies, 2 runs (12 atoms, 98 k-points): 20 s (bands at 11 k-points) and 34 s (with a search for the band edges over many further k-points) on 16 vCPUs (AMD EPYC).", "Together these used 2.1 vCPU-hours."]}}